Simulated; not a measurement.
{"formula": "Zn2SeS", "space_group": "R3m", "property": "self-trapping of a carrier as a small polaron", "of": {"carrier": "electron"}, "method": {"name": "r²SCAN supercell at one k-point, searched from several distortions in PBEsol, with the carrier's self-interaction avoided by taking its energy from an orbital of the distorted, neutral cell and its forces from a run with a twentieth of it", "program": "VASP 6.6.1, with our DFT code for the permittivities", "known_error": "In 34 cases in oxides and halides, of which only three were free holes, it agreed with measurement on whether a carrier traps itself."}, "notes": ["A starting distortion around a single atom was calculated for Zn, and for no other element.", "The remaining notes are on the crystal's structure and ground state.", "The gap in r²SCAN is typically 20 to 30% too narrow, by our tests."], "caution": "Some of these results are doubtful; see the notes after them.", "values": {"trapping_energy_eV": 0.0}, "structure": {"cell": {"a": 3.908, "c": 19.163}, "sites": [["Zn", "3a", 0, 0, 0], ["Zn", "3a", 0, 0, 0.4926], ["Se", "3a", 0, 0, 0.6207], ["S", "3a", 0, 0, 0.1216]], "relaxed_in": "r²SCAN", "starting_structure": "a calculated one from the Materials Project"}, "ground_state": {"method": "r²SCAN", "program": "our DFT code", "energy_above_hull_meV_per_atom": 13, "magnetic_order": "none"}, "notes_on_the_results": {"notes": ["The supercell has 48 atoms, and its images lie 10.3 Å apart. In that cell, at one mean-value k-point, away from Γ, VASP relaxed three starting distortions with PBEsol, in which none bound the electron, and then the likeliest of them with r²SCAN. In r²SCAN, at that k-point, the undistorted cell's lowest empty orbital is 48% on Zn, 36% on S and 17% on Se, counting only what lies within spheres about the atoms, which would miss much of it if it is s-like.", "No self-trapped electron was found. From the likeliest starting structure it spread too far to count as localised in both functionals, even when the forces that it exerts on the atoms were artificially increased. So the trapping energy is given as 0. A large polaron, wider than the cell, isn't ruled out.", "Another form of this crystal is 3 meV per atom lower, so this one may be unstable to a distortion that this supercell can't hold."]}, "run_times": {"this_property": ["Our DFT code, r²SCAN single point (4 atoms, 108 k-points): 5 s on 4 vCPUs (AMD EPYC).", "Our DFT code, r²SCAN DFPT Γ-point phonons, permittivity and Born charges with their ground state (4 atoms, 196 k-points, further k-points of its own for the field's response): 41 s on 4 vCPUs (AMD EPYC).", "pydefect, finite-size charge corrections: 2 s on 4 vCPUs (AMD EPYC)."]}}